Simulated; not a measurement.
{"subject": "Diffusion of Ga along the coincidence interface of Cu(111) with Si-terminated 3C-SiC(111)", "series": ["Solutes and the host's own atoms diffusing along the coincidence interface of Cu(111) with Si-terminated 3C-SiC(111), in which the moving element changes", "Diffusion of Ga along interfaces of Cu (fcc), in which the liner or cap changes"], "method": "Plane-wave PAW r²SCAN, at a cutoff of 450 eV, with no spin–orbit coupling, zero-point energy, tunnelling or entropy. The periodic cell has 163 sites and one defect, 9.1 Å from its images. Its size is fixed, as are the atoms at its second interface, 14.4 Å away through the Cu and 10.3 Å on the other side. The perfect crystal's cell has 108 sites, and meshes that are about as dense. A learned potential proposed the defect's forms and the hops between them, some of several atoms at once, from 4.5 Å into the Cu, where heights are negative, to 1.0 Å beyond the interface. The guest wasn't tried on the sites of the SiC or inside that, where it may lie lower. An optimiser of ours then relaxed on r²SCAN's forces the forms that might be lowest, and the forms and saddles of the lowest routes, aiming at 0.03 eV/Å, on 6 k-points and with a Gaussian smearing of 0.25 eV. Those runs had no spin. Hops in which atoms pass from site to site in a ring round the cell were left out. Each relaxed hop was traced from end to end, in steps that move no atom by more than about 1 Å, so a short one may have no points but its ends and its top. No frequencies were calculated. Each energy is a single point on 34 k-points, with a search for lower electronic states, extrapolated from a smearing of 0.15 eV. There the program solves a few k-points and interpolates to the rest, and the search's trials take a coarser mesh. The other methods are such single points on r²SCAN's deciding structures, on 34 k-points, scaled to their own volume of Cu: PBEsol (390 eV, lengths × 0.9964) and RPBE (390 eV, lengths × 1.0269). Lengths, charges and moments are r²SCAN's. A route is a chain of hops that carries Ga on without end, at least partly along the named direction, and its migration barrier is its highest point over that defect's lowest form. A guest and its vacancy or extra atom travel together, within about half the cell's width, so routes on which they part are left out. Each activation energy counts from the lowest state in its own cell, so where the interface binds the mover it can have a higher one than the crystal and still carry more. An activation energy adds the cost of forming that defect from the lowest state of Ga in the same cell, with the host's atoms taken from or given to the perfect crystal.", "known_errors": "In random cases without a gap, a second search, twice as hard and on another potential, changed the easiest direction's value by 0.03 eV on average (2% of the mean value), and by over 0.1 eV in 4 of 32, and the other direction's by 0.02 eV on average (1% of the mean value), and by over 0.1 eV in 3 of 32. In tests, mostly of metals' grain boundaries, a new search in a cell of about twice the area changed the easiest direction's value by 0.15 eV on average (8% of the mean value), and by over 0.1 eV in 7 of 12, and the other direction's by 0.13 eV on average (6% of the mean value), and by over 0.1 eV in 3 of 11. One ordered boundary or interface at 0 K isn't a real one, which is more disordered and has many routes.", "lab_check": "This sort missed its lab check, of activation energies along wires' interfaces. Differences between liners or caps were off by 0.39 eV, or 128% of their measured size. Real liners and caps are often amorphous, and ours are crystals.", "clean_interface": {"method": "r²SCAN", "surface_cells_of_wire_and_partner": [13, 9], "angle_between_their_shortest_lattice_vectors_deg": 13.9, "wire_strain_percent": 0, "partner_principal_strains_percent": [-1.4, -1.4], "wire_thickness_A": 14.4, "partner_thickness_A": 10.3, "wire_atoms_in_a_full_layer": 13, "wire_atoms_added_at_the_interface": 0, "wires_outer_layers": [{"atoms": 13, "spacing_from_the_partners_first_layer_A": 2.2}], "pairs_across_the_interface": {"Cu-C": {"shortest_A": 2.81}, "Cu-Si": {"shortest_A": 2.33, "within_2.92_A": {"pairs_per_nm2": 26.4, "mean_A": 2.55}}}, "work_of_separation_J_m2": 3.3, "work_of_parting_one_layer_within_the_wire_J_m2": 2.95, "found_by": "learned potentials' searches over translations and the number of the wire's atoms, with the lowest forms relaxed in r²SCAN. The orientation and termination were chosen, and the interface was kept sharp."}, "in_the_perfect_crystal": [{"defect": "Ga on a site", "searched": {"PET-MAD": {"starts": 5, "forms": 1}, "r²SCAN": {"forms": 1}}, "forms": [{"form": "A", "Ga": {"neighbours_A": {"Cu": [2.55, 2.55, 2.55, 2.55, 2.55, 2.55, 2.55, 2.55, 2.55, 2.55, 2.55, 2.55]}, "next_atom_beyond_those_A": 3.59, "Voronoi_volume_A3": 11.7, "from_the_nearest_Cu_site_A": 0.0, "Bader_charge_e": 0.27}, "over_the_lowest_form_eV": {"r²SCAN": 0.0}}], "lowest_form_over_the_lowest_state_of_Ga_here_eV": {"r²SCAN": 0.0, "PBEsol": 0.0, "RPBE": 0.0}}, {"defect": "Ga in place of Cu, with one Cu vacancy", "searched": {"PET-MAD": {"starts": 20, "forms": 8, "paths": 22}, "r²SCAN": {"forms": 4, "paths": 2, "further_tops_looked_at": 4}}, "forms": [{"form": "A", "Ga": {"neighbours_A": {"Cu": [2.5, 2.5, 2.5, 2.5, 2.54, 2.54, 2.58, 2.58, 2.58, 2.58, 2.61]}, "next_atom_beyond_those_A": 3.5, "Voronoi_volume_A3": 12.6, "from_the_nearest_Cu_site_A": 0.08, "Bader_charge_e": 0.27}, "emptiest_Cu_site_before_it_was_emptied": {"neighbours_A": {"Cu": [2.53, 2.53, 2.53, 2.53, 2.53, 2.53, 2.53, 2.53, 2.53, 2.53, 2.53, 2.53]}, "next_atom_beyond_those_A": 3.58, "Voronoi_volume_A3": 11.4}, "nearest_atom_to_that_site_now_A": 2.45, "Ga_to_that_A": 2.45, "over_the_lowest_form_eV": {"r²SCAN": 0.0}}, {"form": "B", "Ga": {"neighbours_A": {"Cu": [2.54, 2.55, 2.55, 2.55, 2.55, 2.55, 2.55, 2.55, 2.55, 2.55, 2.56, 2.56]}, "next_atom_beyond_those_A": 3.57, "Voronoi_volume_A3": 11.7, "from_the_nearest_Cu_site_A": 0.02, "Bader_charge_e": 0.27}, "emptiest_Cu_site_before_it_was_emptied": {"neighbours_A": {"Cu": [2.53, 2.53, 2.53, 2.53, 2.53, 2.53, 2.53, 2.53, 2.53, 2.53, 2.53, 2.53]}, "next_atom_beyond_those_A": 3.58, "Voronoi_volume_A3": 11.4}, "nearest_atom_to_that_site_now_A": 2.48, "Ga_to_that_A": 4.37, "over_the_lowest_form_eV": {"r²SCAN": 0.13}}], "lowest_form_over_the_lowest_state_of_Ga_here_eV": {"r²SCAN": 1.04, "PBEsol": 1.13, "RPBE": 0.9}, "main_hops": [{"hop": 1, "between_forms": ["A", "A"], "atoms_that_move_A": [["Ga", 2.37]], "Ga_at_the_top": {"neighbours_A": {"Cu": [2.34, 2.34, 2.34, 2.34, 2.74, 2.74, 2.75, 2.75]}, "next_atom_beyond_those_A": 3.32, "Voronoi_volume_A3": 14.6, "Bader_charge_e": 0.36}, "top_over_its_two_ends_eV": {"r²SCAN": [0.57, 0.57]}, "top_over_the_lowest_form_eV": {"r²SCAN": 0.57}}, {"hop": 2, "between_forms": ["A", "B"], "atoms_that_move_A": [["Cu", 2.46]], "Cu_at_the_top": {"neighbours_A": {"Cu": [2.33, 2.34, 2.34, 2.34, 2.71, 2.72, 2.72, 2.74]}, "next_atom_beyond_those_A": 3.26, "Voronoi_volume_A3": 14.4, "Bader_charge_e": 0.08}, "top_over_its_two_ends_eV": {"r²SCAN": [0.83, 0.71]}, "top_over_the_lowest_form_eV": {"r²SCAN": 0.83}}], "lowest_route_in_any_direction": {"hops_in_a_repeat": 7, "repeat_A": 2.53, "highest_hop": 2, "migration_barrier_eV": {"r²SCAN": 0.83, "PBEsol": 0.84, "RPBE": 0.71}}}, {"defect": "Ga as an interstitial, or on a site beside an interstitial Cu atom", "not_calculated": "The learned potential put this defect's forms, and any routes that it found, over 1 eV above another's."}], "at_the_interface": [{"defect": "Ga on a site", "searched": {"PET-MAD": {"starts": 26, "forms": 10}, "r²SCAN": {"forms": 9}}, "forms": [{"form": "A", "Ga": {"height_A": -1.23, "neighbours_A": {"Si": [2.42], "Cu": [2.5, 2.5, 2.5, 2.55, 2.55, 2.55, 2.58, 2.58, 2.58]}, "next_atom_beyond_those_A": 3.48, "Voronoi_volume_A3": 12.6, "from_the_nearest_Cu_site_A": 0.0, "Bader_charge_e": 0.07}, "over_the_lowest_form_eV": {"r²SCAN": 0.0}}, {"form": "B", "Ga": {"height_A": -3.2, "neighbours_A": {"Cu": [2.52, 2.53, 2.54, 2.54, 2.54, 2.54, 2.55, 2.55, 2.56, 2.56, 2.58, 2.61]}, "next_atom_beyond_those_A": 3.52, "Voronoi_volume_A3": 11.7, "from_the_nearest_Cu_site_A": 0.02, "Bader_charge_e": 0.25}, "over_the_lowest_form_eV": {"r²SCAN": 0.07}}, {"form": "C", "Ga": {"height_A": -1.21, "neighbours_A": {"Cu": [2.48, 2.5, 2.53, 2.53, 2.54, 2.54, 2.57, 2.59, 2.6], "Si": [2.49]}, "next_atom_beyond_those_A": 3.33, "Voronoi_volume_A3": 12.7, "from_the_nearest_Cu_site_A": 0.13, "Bader_charge_e": 0.14}, "over_the_lowest_form_eV": {"r²SCAN": 0.1}}], "lowest_form_over_the_lowest_state_of_Ga_here_eV": {"r²SCAN": 0.0, "PBEsol": 0.0, "RPBE": 0.0}}, {"defect": "Ga in place of Cu, with one Cu vacancy", "searched": {"PET-MAD": {"starts": 240, "forms": 209, "paths": 518}, "r²SCAN": {"forms": 21, "paths": 13, "further_tops_looked_at": 35}}, "forms": [{"form": "A", "Ga": {"height_A": -1.19, "neighbours_A": {"Cu": [2.44, 2.49, 2.53, 2.56, 2.6, 2.6, 2.62, 2.62], "Si": [2.45]}, "next_atom_beyond_those_A": 3.19, "Voronoi_volume_A3": 14.2, "from_the_nearest_Cu_site_A": 0.14, "Bader_charge_e": 0.16}, "emptiest_Cu_site_before_it_was_emptied": {"height_A": -1.07, "neighbours_A": {"Cu": [2.47, 2.51, 2.51, 2.54, 2.55, 2.56, 2.57, 2.57, 2.58], "Si": [2.6, 2.74]}, "next_atom_beyond_those_A": 3.11, "Voronoi_volume_A3": 12.4}, "nearest_atom_to_that_site_now_A": 2.36, "Ga_to_that_A": 2.36, "over_the_lowest_form_eV": {"r²SCAN": 0.0}}, {"form": "B", "Ga": {"height_A": -3.06, "neighbours_A": {"Cu": [2.5, 2.51, 2.51, 2.52, 2.54, 2.54, 2.58, 2.58, 2.61, 2.61, 2.65]}, "next_atom_beyond_those_A": 3.49, "Voronoi_volume_A3": 12.8, "from_the_nearest_Cu_site_A": 0.13, "Bader_charge_e": 0.26}, "emptiest_Cu_site_before_it_was_emptied": {"height_A": -1.07, "neighbours_A": {"Cu": [2.47, 2.51, 2.51, 2.54, 2.55, 2.56, 2.57, 2.57, 2.58], "Si": [2.6, 2.74]}, "next_atom_beyond_those_A": 3.11, "Voronoi_volume_A3": 12.4}, "nearest_atom_to_that_site_now_A": 2.42, "Ga_to_that_A": 2.42, "over_the_lowest_form_eV": {"r²SCAN": 0.05}}, {"form": "C", "Ga": {"height_A": -3.09, "neighbours_A": {"Cu": [2.47, 2.5, 2.5, 2.52, 2.55, 2.56, 2.57, 2.59, 2.6, 2.61, 2.64]}, "next_atom_beyond_those_A": 3.4, "Voronoi_volume_A3": 12.8, "from_the_nearest_Cu_site_A": 0.1, "Bader_charge_e": 0.27}, "emptiest_Cu_site_before_it_was_emptied": {"height_A": -1.07, "neighbours_A": {"Cu": [2.47, 2.51, 2.51, 2.54, 2.55, 2.56, 2.57, 2.57, 2.58], "Si": [2.6, 2.74]}, "next_atom_beyond_those_A": 3.11, "Voronoi_volume_A3": 12.4}, "nearest_atom_to_that_site_now_A": 2.42, "Ga_to_that_A": 2.5, "over_the_lowest_form_eV": {"r²SCAN": 0.08}}, {"form": "D", "Ga": {"height_A": -3.15, "neighbours_A": {"Cu": [2.51, 2.51, 2.53, 2.54, 2.54, 2.54, 2.56, 2.57, 2.57, 2.58, 2.62, 2.64]}, "next_atom_beyond_those_A": 3.49, "Voronoi_volume_A3": 11.8, "from_the_nearest_Cu_site_A": 0.04, "Bader_charge_e": 0.25}, "emptiest_Cu_site_before_it_was_emptied": {"height_A": -1.07, "neighbours_A": {"Cu": [2.47, 2.51, 2.51, 2.54, 2.55, 2.56, 2.57, 2.57, 2.58], "Si": [2.6, 2.74]}, "next_atom_beyond_those_A": 3.11, "Voronoi_volume_A3": 12.4}, "nearest_atom_to_that_site_now_A": 2.42, "Ga_to_that_A": 3.62, "over_the_lowest_form_eV": {"r²SCAN": 0.18}}, {"form": "E", "Ga": {"height_A": -3.16, "neighbours_A": {"Cu": [2.48, 2.5, 2.51, 2.56, 2.56, 2.56, 2.58, 2.59, 2.6, 2.61, 2.63]}, "next_atom_beyond_those_A": 3.52, "Voronoi_volume_A3": 12.9, "from_the_nearest_Cu_site_A": 0.08, "Bader_charge_e": 0.26}, "emptiest_Cu_site_before_it_was_emptied": {"height_A": -3.16, "neighbours_A": {"Cu": [2.51, 2.52, 2.52, 2.52, 2.52, 2.52, 2.53, 2.55, 2.55, 2.56, 2.6, 2.62]}, "next_atom_beyond_those_A": 3.48, "Voronoi_volume_A3": 11.6}, "nearest_atom_to_that_site_now_A": 2.44, "Ga_to_that_A": 2.45, "over_the_lowest_form_eV": {"r²SCAN": 0.2}}, {"form": "F", "Ga": {"height_A": -3.15, "neighbours_A": {"Cu": [2.48, 2.5, 2.51, 2.54, 2.55, 2.55, 2.56, 2.61, 2.61, 2.62, 2.66]}, "next_atom_beyond_those_A": 3.45, "Voronoi_volume_A3": 13.0, "from_the_nearest_Cu_site_A": 0.12, "Bader_charge_e": 0.26}, "emptiest_Cu_site_before_it_was_emptied": {"height_A": -3.16, "neighbours_A": {"Cu": [2.51, 2.52, 2.52, 2.52, 2.52, 2.52, 2.53, 2.55, 2.55, 2.56, 2.6, 2.62]}, "next_atom_beyond_those_A": 3.48, "Voronoi_volume_A3": 11.6}, "nearest_atom_to_that_site_now_A": 2.4, "Ga_to_that_A": 2.4, "over_the_lowest_form_eV": {"r²SCAN": 0.22}}, {"form": "G", "Ga": {"height_A": -3.15, "neighbours_A": {"Cu": [2.49, 2.53, 2.53, 2.53, 2.55, 2.55, 2.56, 2.61, 2.61, 2.62, 2.66]}, "next_atom_beyond_those_A": 3.53, "Voronoi_volume_A3": 13.0, "from_the_nearest_Cu_site_A": 0.07, "Bader_charge_e": 0.27}, "emptiest_Cu_site_before_it_was_emptied": {"height_A": -3.18, "neighbours_A": {"Cu": [2.49, 2.51, 2.52, 2.52, 2.52, 2.53, 2.53, 2.54, 2.54, 2.55, 2.57, 2.62]}, "next_atom_beyond_those_A": 3.51, "Voronoi_volume_A3": 11.5}, "nearest_atom_to_that_site_now_A": 2.4, "Ga_to_that_A": 2.44, "over_the_lowest_form_eV": {"r²SCAN": 0.24}}], "lowest_form_over_the_lowest_state_of_Ga_here_eV": {"r²SCAN": 0.83, "PBEsol": 0.95, "RPBE": 0.75}, "main_hops": [{"hop": 1, "between_forms": ["E", "F"], "atoms_that_move_A": [["Ga", 2.33]], "Ga_at_the_top": {"height_A": -3.06, "neighbours_A": {"Cu": [2.32, 2.33, 2.4, 2.45, 2.71, 2.73, 2.82, 2.84]}, "next_atom_beyond_those_A": 3.26, "Voronoi_volume_A3": 14.9, "Bader_charge_e": 0.37}, "top_over_its_two_ends_eV": {"r²SCAN": [0.56, 0.55]}, "top_over_the_lowest_form_eV": {"r²SCAN": 0.76}}, {"hop": 2, "between_forms": ["one that isn't listed", "one that isn't listed"], "atoms_that_move_A": [["Cu", 2.63]], "Cu_at_the_top": {"height_A": -2.05, "neighbours_A": {"Cu": [2.38, 2.39, 2.4, 2.66, 2.67, 2.78, 2.86], "Ga": [2.42]}, "next_atom_beyond_those_A": 3.14, "Voronoi_volume_A3": 15.1, "Bader_charge_e": 0.08}, "top_over_the_lowest_form_eV": {"r²SCAN": 0.8}}, {"hop": 3, "between_forms": ["F", "one that isn't listed"], "atoms_that_move_A": [["Cu", 2.61]], "Cu_at_the_top": {"height_A": -2.1, "neighbours_A": {"Cu": [2.37, 2.37, 2.39, 2.39, 2.65, 2.65, 2.76], "Ga": [2.68]}, "next_atom_beyond_those_A": 3.22, "Voronoi_volume_A3": 14.8, "Bader_charge_e": 0.08}, "top_over_the_lowest_form_eV": {"r²SCAN": 0.8}}, {"hop": 4, "between_forms": ["B", "one that isn't listed"], "atoms_that_move_A": [["Cu", 2.61]], "Cu_at_the_top": {"height_A": -2.06, "neighbours_A": {"Cu": [2.35, 2.36, 2.37, 2.58, 2.71, 2.72, 2.82], "Ga": [2.36]}, "next_atom_beyond_those_A": 3.27, "Voronoi_volume_A3": 14.8, "Bader_charge_e": 0.04}, "top_over_the_lowest_form_eV": {"r²SCAN": 0.82}}, {"hop": 5, "between_forms": ["D", "G"], "atoms_that_move_A": [["Cu", 2.57]], "Cu_at_the_top": {"height_A": -2.11, "neighbours_A": {"Cu": [2.35, 2.35, 2.37, 2.38, 2.62, 2.69, 2.74], "Ga": [2.71]}, "next_atom_beyond_those_A": 3.25, "Voronoi_volume_A3": 14.8, "Bader_charge_e": 0.07}, "top_over_its_two_ends_eV": {"r²SCAN": [0.64, 0.57]}, "top_over_the_lowest_form_eV": {"r²SCAN": 0.82}}], "lowest_route_along_[-101]": {"hops_in_a_repeat": 21, "repeat_A": {"[-101]": 2.53, "[1-21]": 8.76}, "highest_hop": 5, "migration_barrier_eV": {"r²SCAN": 0.82, "PBEsol": 0.78, "RPBE": 0.69}}, "lowest_route_along_[1-21]": {"hops_in_a_repeat": 21, "repeat_A": {"[-101]": 2.53, "[1-21]": 8.76}, "highest_hop": 5, "migration_barrier_eV": {"r²SCAN": 0.82, "PBEsol": 0.78, "RPBE": 0.69}}}, {"defect": "Ga as an interstitial, or on a site beside an interstitial Cu atom", "not_calculated": "The learned potential put this defect's forms, and any routes that it found, over 1 eV above another's."}], "result": {"in the perfect crystal": {"carried_in_r²SCAN_by": "Ga in place of Cu, with one Cu vacancy", "activation_energy_eV": {"r²SCAN": 1.87, "PBEsol": 1.97, "RPBE": 1.61}}, "along [-101]": {"carried_in_r²SCAN_by": "Ga in place of Cu, with one Cu vacancy", "activation_energy_eV": {"r²SCAN": 1.65, "PBEsol": 1.73, "RPBE": 1.43}}, "along [1-21]": {"carried_in_r²SCAN_by": "Ga in place of Cu, with one Cu vacancy", "activation_energy_eV": {"r²SCAN": 1.65, "PBEsol": 1.73, "RPBE": 1.43}}, "segregation_energy_eV_negative_if_bound": {"r²SCAN": -0.06, "PBEsol": 0.01, "RPBE": -0.07}, "easiest_top_over_the_lowest_state_in_the_perfect_crystal_eV": {"r²SCAN": 1.6, "PBEsol": 1.74, "RPBE": 1.37}, "easiest_direction_less_the_perfect_crystal_eV": {"r²SCAN": -0.22, "PBEsol": -0.24, "RPBE": -0.18}, "agreement": "The methods agree on the sign. In r²SCAN, PBEsol and RPBE the activation energy is lower along the interface. They span 0.06 eV, or 25% of the largest.", "with_the_segregation_energy_counted": {"about": "That difference plus the segregation energy is the change in the activation energy of the flux of Ga, while it's dilute and in equilibrium with the perfect crystal. A strongly bound one soon fills its sites, and then gains less.", "easiest_direction_less_the_perfect_crystal_eV": {"r²SCAN": -0.28, "PBEsol": -0.23, "RPBE": -0.25}, "agreement": "The methods agree on the sign. In r²SCAN, PBEsol and RPBE that flux has a lower activation energy along the interface. They span 0.05 eV, or 18% of the largest."}, "log10_rates": {"about": "The common logarithm of (kT/h) exp(−E/kT), per second, with that activation energy as E. The prefactor is assumed, and entropies and correlation are left out, so it may be off by a few powers of ten.", "at_100_C": {"easiest direction": {"r²SCAN": -9.4, "PBEsol": -10.5, "RPBE": -6.4, "spread": 4.1}, "perfect crystal": {"r²SCAN": -12.4, "PBEsol": -13.7, "RPBE": -8.9, "spread": 4.8}}, "at_400_C": {"easiest direction": {"r²SCAN": 0.8, "PBEsol": 0.2, "RPBE": 2.4, "spread": 2.2}, "perfect crystal": {"r²SCAN": -0.9, "PBEsol": -1.6, "RPBE": 1.1, "spread": 2.7}}}}, "structures": {"of": "Ga in place of Cu, with one Cu vacancy, at the interface, relaxed in r²SCAN", "cell_A": [[8.8487, 2.1895, 0.0], [-6.3205, 6.5684, 0.0], [0.0, 0.0, 24.6907]], "interface_at_z_A": 12.35, "symbols": "Si Si Si Si Si Si Si Si Si C C C C C C C C C Cu Cu Cu Cu Cu Cu Cu Cu Cu Cu Cu Cu Cu Si Si Si Si Si Si Si Si Si C C C C C C C C C Si Si Si Si Si Si Si Si Si C C C C C C C C C Si Si Si Si Si Si Si Si Si C C C C C C C C C Cu Cu Cu Cu Cu Cu Cu Cu Cu Cu Cu Cu Cu Cu Cu Cu Cu Cu Cu Cu Cu Cu Cu Cu Cu Cu Cu Cu Cu Cu Cu Cu Cu Cu Cu Cu Cu Cu Cu Cu Cu Cu Cu Cu Cu Cu Cu Cu Cu Cu Cu Cu Cu Cu Cu Cu Cu Cu Cu Cu Cu Cu Cu Cu Cu Cu Cu Cu Cu Cu Cu Cu Cu Cu Cu Cu Ga", "lowest_form_A": [[-2.1, 2.19, 21.06], [-6.31, 6.56, 21.04], [0.85, 2.91, 21.06], [-4.21, 4.38, 21.06], [-3.35, 7.3, 21.06], [3.8, 3.65, 21.06], [-1.25, 5.11, 21.08], [5.92, 1.46, 21.06], [1.69, 5.83, 21.06], [-0.83, 3.4, 21.69], [1.28, 1.2, 21.67], [2.11, 4.13, 21.62], [-2.94, 5.59, 21.69], [4.23, 1.94, 21.62], [5.06, 4.87, 21.62], [0.01, 6.33, 21.69], [7.19, 2.69, 21.67], [2.94, 7.06, 21.67], [5.03, 4.46, 23.58], [3.69, 6.58, 23.55], [-6.31, 6.56, 23.5], [-1.25, 2.24, 23.5], [-2.57, 4.43, 23.49], [-3.74, 6.54, 23.5], [1.32, 2.08, 23.55], [-0.01, 4.31, 23.49], [-1.18, 6.58, 23.49], [3.9, 2.17, 23.58], [2.48, 4.3, 23.58], [1.23, 6.54, 23.5], [6.4, 2.28, 23.55], [2.94, 0.72, 13.47], [-1.3, 5.12, 13.4], [-0.42, 8.0, 13.44], [0.85, 2.9, 13.51], [1.71, 5.84, 13.43], [-6.32, 6.55, 13.45], [3.81, 3.64, 13.47], [-4.19, 4.38, 13.46], [6.75, 4.36, 13.43], [4.22, 1.94, 14.11], [0.0, 6.3, 14.08], [7.16, 2.66, 14.1], [2.12, 4.13, 14.11], [2.96, 7.04, 14.11], [1.26, 1.2, 14.13], [5.07, 4.86, 14.11], [-2.95, 5.6, 14.14], [-0.84, 3.41, 14.07], [-2.95, 5.59, 16.02], [-0.84, 3.4, 15.99], [0.0, 6.31, 15.99], [1.27, 1.21, 16.01], [2.12, 4.13, 16.01], [2.96, 7.05, 16.0], [4.22, 1.94, 16.01], [5.07, 4.86, 16.01], [7.16, 2.66, 15.99], [-1.68, 6.8, 16.64], [0.43, 4.61, 16.63], [1.27, 7.53, 16.62], [2.53, 2.42, 16.64], [3.38, 5.35, 16.63], [-4.63, 6.08, 16.64], [5.48, 3.15, 16.63], [-2.52, 3.89, 16.63], [-0.42, 1.7, 16.62], [-2.52, 3.89, 18.53], [-0.42, 1.7, 18.52], [0.43, 4.61, 18.53], [-4.63, 6.08, 18.53], [2.54, 2.43, 18.53], [3.38, 5.35, 18.53], [-1.67, 6.81, 18.53], [5.49, 3.16, 18.53], [1.27, 7.54, 18.52], [-1.26, 5.1, 19.17], [0.85, 2.91, 19.15], [1.69, 5.84, 19.15], [-3.36, 7.29, 19.15], [3.8, 3.64, 19.15], [-4.21, 4.38, 19.16], [-0.41, 8.02, 19.15], [-2.1, 2.19, 19.15], [-6.32, 6.56, 19.14], [6.32, 3.67, 0.91], [5.05, 5.87, 0.9], [-5.04, 5.86, 0.9], [-0.0, 1.46, 0.9], [-1.27, 3.66, 0.88], [-2.5, 5.86, 0.88], [2.56, 1.46, 0.91], [1.26, 3.62, 0.9], [0.02, 5.82, 0.88], [5.1, 1.46, 0.9], [3.81, 3.65, 0.92], [2.53, 5.82, 0.91], [1.29, 8.02, 0.9], [7.6, 2.92, 2.96], [-2.52, 2.94, 2.96], [-3.77, 5.13, 2.96], [1.28, 0.74, 2.97], [0.01, 2.92, 2.96], [-1.25, 5.12, 2.95], [-2.5, 7.3, 2.97], [2.55, 2.92, 2.97], [1.28, 5.11, 2.97], [0.03, 7.3, 2.96], [5.08, 2.93, 2.97], [3.81, 5.12, 2.98], [2.55, 7.3, 2.96], [-2.5, 4.4, 5.03], [-3.76, 6.58, 5.03], [1.29, 2.2, 5.02], [0.02, 4.39, 5.03], [-1.23, 6.58, 5.04], [3.83, 2.2, 5.03], [2.55, 4.38, 5.03], [1.29, 6.57, 5.03], [6.35, 2.2, 5.03], [5.08, 4.39, 5.03], [3.82, 6.58, 5.03], [-6.3, 6.58, 5.01], [-1.25, 2.21, 5.02], [-1.25, 3.67, 7.1], [-2.49, 5.86, 7.11], [2.58, 1.48, 7.08], [1.3, 3.66, 7.09], [0.04, 5.84, 7.12], [5.1, 1.48, 7.1], [3.83, 3.66, 7.1], [2.56, 5.84, 7.09], [1.3, 8.03, 7.07], [6.34, 3.67, 7.08], [5.08, 5.86, 7.09], [-5.02, 5.86, 7.07], [0.02, 1.47, 7.05], [-0.0, 2.93, 9.11], [-1.21, 5.12, 9.22], [-2.45, 7.33, 9.17], [2.58, 2.95, 9.16], [1.3, 5.08, 9.2], [0.06, 7.29, 9.16], [5.1, 2.95, 9.18], [3.84, 5.13, 9.17], [2.58, 7.3, 9.11], [7.6, 2.92, 9.1], [-2.52, 2.96, 9.16], [-3.74, 5.16, 9.15], [1.31, 0.76, 9.1], [-1.19, 6.54, 11.29], [3.82, 2.24, 11.34], [2.63, 4.47, 11.32], [1.37, 6.56, 11.19], [6.34, 2.12, 11.21], [5.12, 4.41, 11.35], [3.91, 6.65, 11.21], [-6.28, 6.6, 11.12], [-1.31, 2.16, 11.16], [-2.44, 4.43, 11.28], [-3.74, 6.68, 11.2], [1.21, 2.35, 11.15]], "top_of_the_easiest_route_A": [[-2.1, 2.19, 21.06], [-6.31, 6.56, 21.04], [0.85, 2.91, 21.06], [-4.21, 4.38, 21.06], [-3.35, 7.3, 21.06], [3.8, 3.65, 21.06], [-1.25, 5.11, 21.08], [5.92, 1.46, 21.06], [1.69, 5.83, 21.06], [-0.83, 3.4, 21.69], [1.28, 1.2, 21.67], [2.11, 4.13, 21.62], [-2.94, 5.59, 21.69], [4.23, 1.94, 21.62], [5.06, 4.87, 21.62], [0.01, 6.33, 21.69], [7.19, 2.69, 21.67], [2.94, 7.06, 21.67], [5.03, 4.46, 23.58], [3.69, 6.58, 23.55], [-6.31, 6.56, 23.5], [-1.25, 2.24, 23.5], [-2.57, 4.43, 23.49], [-3.74, 6.54, 23.5], [1.32, 2.08, 23.55], [-0.01, 4.31, 23.49], [-1.18, 6.58, 23.49], [3.9, 2.17, 23.58], [2.48, 4.3, 23.58], [1.23, 6.54, 23.5], [6.4, 2.28, 23.55], [2.95, 0.73, 13.46], [-1.29, 5.12, 13.41], [-0.41, 8.01, 13.44], [0.86, 2.89, 13.43], [1.72, 5.84, 13.47], [-6.3, 6.56, 13.46], [3.83, 3.64, 13.49], [-4.18, 4.38, 13.47], [6.76, 4.37, 13.44], [4.23, 1.93, 14.12], [0.01, 6.31, 14.08], [7.18, 2.66, 14.1], [2.12, 4.12, 14.1], [2.98, 7.05, 14.13], [1.27, 1.21, 14.13], [5.09, 4.86, 14.12], [-2.94, 5.6, 14.14], [-0.82, 3.42, 14.06], [-2.94, 5.6, 16.02], [-0.83, 3.41, 15.98], [0.01, 6.32, 15.99], [1.27, 1.21, 16.01], [2.12, 4.13, 16.01], [2.97, 7.05, 16.01], [4.23, 1.94, 16.01], [5.08, 4.86, 16.02], [7.17, 2.67, 16.0], [-1.67, 6.81, 16.64], [0.43, 4.62, 16.62], [1.28, 7.53, 16.62], [2.54, 2.43, 16.63], [3.39, 5.34, 16.63], [-4.62, 6.08, 16.64], [5.49, 3.16, 16.64], [-2.51, 3.89, 16.64], [-0.41, 1.7, 16.62], [-2.52, 3.89, 18.53], [-0.41, 1.7, 18.52], [0.43, 4.62, 18.53], [-4.62, 6.08, 18.53], [2.54, 2.43, 18.53], [3.38, 5.35, 18.53], [-1.67, 6.81, 18.54], [5.49, 3.16, 18.53], [1.27, 7.54, 18.52], [-1.25, 5.11, 19.17], [0.85, 2.91, 19.15], [1.69, 5.84, 19.15], [-3.36, 7.29, 19.15], [3.8, 3.64, 19.15], [-4.21, 4.38, 19.16], [-0.4, 8.03, 19.16], [-2.09, 2.19, 19.15], [-6.31, 6.57, 19.14], [6.31, 3.66, 0.91], [5.04, 5.87, 0.9], [-5.05, 5.86, 0.9], [-0.02, 1.46, 0.9], [-1.29, 3.65, 0.88], [-2.51, 5.86, 0.88], [2.55, 1.46, 0.91], [1.25, 3.62, 0.9], [0.01, 5.82, 0.88], [5.09, 1.46, 0.91], [3.79, 3.65, 0.92], [2.52, 5.82, 0.91], [1.28, 8.01, 0.9], [7.58, 2.92, 2.96], [-2.54, 2.93, 2.96], [-3.8, 5.12, 2.95], [1.26, 0.74, 2.96], [-0.02, 2.92, 2.96], [-1.27, 5.11, 2.95], [-2.52, 7.3, 2.96], [2.53, 2.92, 2.98], [1.26, 5.1, 2.97], [0.01, 7.29, 2.97], [5.06, 2.92, 2.98], [3.79, 5.11, 2.98], [2.52, 7.29, 2.97], [-2.55, 4.39, 5.02], [-3.8, 6.58, 5.01], [1.25, 2.2, 5.01], [-0.02, 4.38, 5.03], [-1.27, 6.57, 5.03], [3.8, 2.19, 5.04], [2.52, 4.38, 5.04], [1.26, 6.55, 5.04], [6.32, 2.19, 5.03], [5.05, 4.38, 5.03], [3.78, 6.57, 5.03], [-6.33, 6.56, 5.01], [-1.28, 2.2, 5.01], [-1.31, 3.66, 7.06], [-2.56, 5.87, 7.07], [2.53, 1.48, 7.07], [1.23, 3.66, 7.09], [-0.0, 5.82, 7.12], [5.08, 1.46, 7.11], [3.78, 3.66, 7.11], [2.51, 5.83, 7.12], [1.26, 8.0, 7.08], [6.3, 3.66, 7.09], [5.03, 5.85, 7.1], [-5.07, 5.85, 7.07], [-0.03, 1.44, 7.03], [-0.1, 2.84, 9.06], [-1.35, 5.11, 9.1], [-2.49, 7.34, 9.17], [0.66, 4.76, 10.24], [0.06, 7.21, 9.18], [5.05, 2.94, 9.19], [3.77, 5.15, 9.21], [2.55, 7.32, 9.13], [7.56, 2.88, 9.11], [-2.58, 2.93, 9.17], [-3.81, 5.16, 9.14], [1.28, 0.77, 9.1], [1.21, 2.37, 11.18], [-1.12, 6.49, 11.26], [3.84, 2.22, 11.37], [2.68, 4.46, 11.47], [1.48, 6.7, 11.27], [6.34, 2.14, 11.2], [5.16, 4.42, 11.38], [3.95, 6.65, 11.22], [-6.24, 6.67, 11.13], [-1.25, 2.2, 11.18], [-2.4, 4.44, 11.26], [-3.72, 6.68, 11.2], [2.48, 3.04, 9.19]]}, "run_times": ["search for forms and paths on the learned potential PET-MAD, 17 runs (107 to 163 atoms): 2 to 2,228 s each on 8 vCPUs (AMD EPYC, Intel Xeon).", "search for forms and paths on the learned potential PET-MAD, 2 runs (162 to 164 atoms): 2,212 to 6,582 s each on 16 vCPUs (AMD EPYC, Intel Xeon).", "force constants on the learned potential PET-MAD, from which DFT's optimiser starts, 15 runs (162 to 163 atoms): 58 to 371 s each on 8 vCPUs (AMD EPYC, Intel Xeon).", "r²SCAN relaxations of forms, paths and saddles in the DFT code, 19 runs (162 to 163 atoms): 11 to 152 s each on one H100.", "r²SCAN single point, with a search for lower electronic states, in the DFT code, 20 runs (107 to 163 atoms): 34 to 53 s each on one H100.", "PBEsol stresses of the perfect crystal, for its lattice, in the DFT code (1 atoms): 4 s on 16 vCPUs (AMD EPYC).", "PBEsol single point, with a search for lower electronic states, in the DFT code, 5 runs (162 to 163 atoms): 24 to 38 s each on one H100.", "RPBE stresses of the perfect crystal, for its lattice, in the DFT code (1 atoms): 5 s on 16 vCPUs (AMD EPYC).", "RPBE single point, with a search for lower electronic states, in the DFT code, 5 runs (162 to 163 atoms): 25 to 30 s each on one H100.", "r²SCAN single point, with a search for lower electronic states, in the DFT code (163 atoms): 45 s on one H200.", "PBEsol single point, with a search for lower electronic states, in the DFT code (163 atoms): 28 s on one H200.", "RPBE single point, with a search for lower electronic states, in the DFT code (163 atoms): 33 s on one H200.", "r²SCAN relaxations of forms, paths and saddles in the DFT code, 7 runs (107 to 108 atoms): 175 to 398 s each on 8 vCPUs (AMD EPYC 9755).", "PBEsol single point, with a search for lower electronic states, in the DFT code, 4 runs (107 to 108 atoms): 364 to 724 s each on 8 vCPUs (AMD EPYC, AMD EPYC 9755).", "RPBE single point, with a search for lower electronic states, in the DFT code, 4 runs (107 to 108 atoms): 389 to 835 s each on 8 vCPUs (AMD EPYC, AMD EPYC 9755).", "r²SCAN single point, with a search for lower electronic states, in the DFT code (108 atoms): 371 s on 16 vCPUs (AMD EPYC)."]}